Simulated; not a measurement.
{"formula": "BaZnCrF7", "space_group": "P2_1/c", "property": "relaxed structure and formation energy", "method": {"name": "r²SCAN+U (U = 1 eV on Cr)", "program": "dft", "known_error": "On oxides and halides with a U in our tests, it missed measured formation enthalpies by 0.03 eV per atom and volumes by 1% on average. Its competing phases and elements may have used any of our builds. Put on one zero, their energies agreed within 0.13 meV per atom in nine of ten, but about one magnetic run in fifty ended in another state."}, "notes": ["A learned potential took the relaxation's first steps, and DFT finished it. No distortion of lower symmetry was looked for, except any that an order of spins or orbitals brings, so the crystal may be unstable against one.", "The hull is built from a list of measured and predicted phases of these elements, in the same method. Most of those were relaxed by a learned potential and then loosely by DFT, which in a few left the potential's cell as it was.", "The energies of the metals with a U, and of O₂, F₂ and Cl₂, each have a shift that is fitted to measured formation enthalpies.", "In our tests on fluorides of Cr and Co, the method favoured the metal's higher valence by about 0.2 eV per metal atom, which bears on the energy above the hull.", "A label such as F1 counts that element's sites, in the structure's order.", "The formation energy is relative to bcc Ba, hcp Zn, Cr's fitted energy and F₂'s fitted energy.", "Our list of phases has no other structure of this formula, so none was compared.", "The relaxed crystal is itself among the listed phases, one from the Materials Project.", "In our tests on five chlorides and bromides, the gap in r²SCAN with a U was up to 1.5 eV too narrow. We have tested no fluoride, whose gap may be several eV too narrow.", "r²SCAN+U can choose the wrong magnetic order, or give one to a crystal that really has none."], "caution": "Some of these results are doubtful; see the notes after them.", "structure": {"cell": {"a": 5.556, "b": 9.862, "c": 9.541, "beta": 93}, "sites": [["Ba", "4e", 0.2412, 0.1804, 0.0014], ["Zn", "4e", 0.1947, 0.6016, 0.8113], ["Cr", "4e", 0.305, 0.6132, 0.1869], ["F", "4e", 0.0228, 0.7058, 0.248], ["F", "4e", 0.1138, 0.5439, 0.6241], ["F", "4e", 0.1386, 0.0489, 0.6291], ["F", "4e", 0.2395, 0.692, 0.0019], ["F", "4e", 0.3868, 0.5424, 0.3653], ["F", "4e", 0.3924, 0.0548, 0.3778], ["F", "4e", 0.4753, 0.7235, 0.7462]], "relaxed_in": "r²SCAN+U (U = 1 eV on Cr)", "before_relaxation": {"source": "a calculated one from the Materials Project", "space_group": "P2_1/c", "cell": {"a": 5.672, "b": 10.066, "c": 9.715, "beta": 93.09}, "sites": [["Ba", "4e", 0.2393, 0.1798, 0.0011], ["Zn", "4e", 0.1963, 0.6009, 0.8109], ["Cr", "4e", 0.3048, 0.6128, 0.1872], ["F", "4e", 0.0243, 0.7064, 0.248], ["F", "4e", 0.112, 0.5428, 0.6241], ["F", "4e", 0.1388, 0.0492, 0.6298], ["F", "4e", 0.2393, 0.6917, 0.0024], ["F", "4e", 0.3892, 0.5423, 0.3663], ["F", "4e", 0.3916, 0.0562, 0.3778], ["F", "4e", 0.4759, 0.7242, 0.7471]]}}, "values": {"formation_energy_eV_per_atom": -3.311, "energy_above_hull_meV_per_atom": 1, "band_gap_eV": 4.02, "gap_is_direct": true, "least_direct_gap_eV": 4.02, "density_g_per_cm3": 4.93, "volume_Å3_per_atom": 13.05, "magnetic_order": "ferromagnetic", "kind_of_order_is_decided_in_this_method": false, "net_moment_μB_per_formula_unit": 3.0, "dimensions_of_bonding": 3, "is_polar": false, "nearest_neighbours_Å": {"Cr–F": 1.87, "Zn–F": 1.91, "Ba–F": 2.62}, "neighbours": {"Ba": "12 F at 2.62 to 3.15 Å [BaF₁₂ anticuboctahedron]", "Zn": "6 F at 1.91 to 2.20 Å [ZnF₆ octahedron, uneven bonds, angles 75 to 102°]", "Cr": "6 F at 1.87 to 1.94 Å [CrF₆ octahedron, angles 85 to 95°]", "F1, F4 and F7": "1 Cr at 1.93 to 1.94 Å, 1 Zn at 2.03 to 2.20 Å (Cr–F–Zn 98 to 130°) and 2 Ba at 2.88 to 3.15 Å", "F2": "1 Zn at 1.91 Å and 2 Ba at 2.62 Å", "F3 and F6": "1 Cr at 1.91 Å, 1 Zn at 1.98 to 2.03 Å (Cr–F–Zn 124 to 128°) and 1 Ba at 3.00 Å", "F5": "1 Cr at 1.87 Å and 2 Ba at 2.70 and 2.73 Å"}, "shortest_distances_of_other_pairs_Å": {"Zn–Cr": 3.13, "Ba–Zn": 3.76, "Ba–Cr": 3.77}, "lowest_mixture_of_other_formulas": [{"formula": "BaCrF5", "space_group": "P2_12_12_1", "share_of_atoms": 0.7, "formation_energy_eV_per_atom": -3.615, "structure_is_from": "the Materials Project"}, {"formula": "ZnF2", "space_group": "P4_2/mnm", "share_of_atoms": 0.3, "formation_energy_eV_per_atom": -2.605, "structure_is_from": "the Materials Project"}], "energy_above_that_mixture_meV_per_atom": 1}, "notes_on_the_results": {"notes": ["The lowest orders that were compared lie within 1 meV per magnetic atom of each other, so in this method the crystal would order only below about 10 K, if at all, unless other pairs of spins couple more strongly.", "Through its 12 F, Ba shares faces with 1 Zn and 1 Cr, edges with 4 Ba, 2 Zn and 2 Cr, and corners with 2 Ba, 3 Zn and 3 Cr. Through its 6 F, Zn shares a face with 1 Ba, edges with 2 Ba and 1 Cr, and corners with 3 Ba and 3 Cr. Through its 6 F, Cr shares a face with 1 Ba, edges with 2 Ba and 1 Zn, and corners with 3 Ba and 3 Zn.", "The magnetic order is undecided, since the lowest states are too close to rank with confidence.", "The gap depends on the order: in r²SCAN+U and on the same k-points, another state, with opposed spins and no net moment, has a gap that is 0.06 eV wider.", "Occupations of the d shells' natural orbitals, out of 1 for each spin, with U = 1 eV on Cr: Cr, majority 0.98, 0.97 × 2, 0.24 × 2 and minority 0.20, 0.19, 0.09 × 2, 0.08.", "The band gap is direct, at a point near k = (0.5, 0, −0.22). Both edges of the gap belong to the majority spin. The valence bands are as high at a point near k = (0.42, 0.06, −0.17), to within 0.01 eV. Here k is in the reciprocal axes of the conventional cell."]}, "run_times": {"relaxation_and_ground_state": ["The learned potential PET-OMat, first guess at the structure, which DFT may not use (40 atoms): 11 s on 4 vCPUs (AMD EPYC).", "r²SCAN+U single point, 20 runs (spin-polarised): from 12 s (40 atoms, 20 k-points, light settings) to 1.7 min (40 atoms, 84 k-points) on 16 vCPUs (AMD EPYC), summing to 9.6 min.", "r²SCAN+U single point (40 atoms, 20 k-points, light settings): 41 s on 4 vCPUs (AMD EPYC).", "r²SCAN+U relaxation (40 atoms, 20 k-points, spin-polarised, 6 steps): 34 s on 16 vCPUs (AMD EPYC).", "r²SCAN+U single point with band energies, 2 runs (40 atoms, 84 k-points, spin-polarised): 64 s (bands at 32 k-points) and 97 s (bands at 78 k-points) on 16 vCPUs (AMD EPYC).", "Together these used 3.5 vCPU-hours."]}}